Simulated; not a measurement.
{"material": "amorphous In₂O₃", "defect": "Y in place of In", "method": "These results are calculated by density functional theory, in the hybrid HSE06 unless a key names another functional. The film is modelled by 6 periodic cells, with no surface, which were chosen from 8 for a low energy and a wide gap. First the learned potential PET-MAD-S 1.6 quenched them from the melt at about 60 K/ps, with springs to keep hot anions from pairing. r²SCAN then aged each by keeping whichever of over 100 local disturbances lowered it, and r²SCAN+rVV10 relaxed it to zero stress. Plain r²SCAN then relaxed its atoms once more. Each site is a random In atom of a cell. The film only relaxes about the defect, and isn't melted or annealed with it, so an impurity that was there during growth may be bonded otherwise. Our plane-wave PAW DFT code relaxed each charge at fixed volume and spin, first in r²SCAN (500 eV) from distorted starts and from the neighbouring charges' structures, and then in HSE06 (450 eV) from the best of those, at the k-point (¼, ¼, ¼), with Γ too for the band edges. Spin–orbit coupling and zero-point motion are left out. Charged cells have Kumagai and Oba's correction, and vertical levels that of Gake et al., both in our own code, with the film's dielectric constants from perturbation theory in r²SCAN, at Γ in one to three of its cells.", "known_error": "In our tests, mostly on vacancies, H and main-group guests in oxides and nitrides, a site's thermodynamic level in HSE06 moved by 0.05 eV in VASP at the same structures (root mean square), by 0.2 in a cell four times as large, and by 0.2 with 60% more starts, which moved a mean of six sites by 0.1. Most hardly moved, and a few by 1 eV or more. Those starts moved HSE06's vertical levels by 0.4 eV, and formation energies in both HSE06 and r²SCAN by 0.2, apart from two sites in Si₃N₄. Where we compared them, HSE06's gaps of such cells lay from about 1.5 eV under measured ones (SiO₂ and AlN) to about 1 over (Nb₂O₅), so whether a level near an edge is in a real film's gap isn't settled.", "check_against_measurements": "In HSE06, eleven vertical levels in amorphous oxides were 0.9 eV from measured absorption, photoemission and detrapping energies (root mean square), which misses our bar of 0.6, though an absorption also has the attraction that these leave out. The error in a change was 1.2 eV, against 2.1 for predicting none. HSE06's thermodynamic levels in two silicate glasses failed against redox potentials in melts: under 80% of pairs were in order, and changes were worse than predicting none. A melt compensates each charge and these cells don't, and the errors follow the defect's charge, by about 1 eV for each unit.", "definitions": "A level is the Fermi level at which two relaxed charges are equal in energy, whatever barrier lies between them. A vertical level keeps the atoms of its first charge, and has no attraction between electron and hole. Each method's edges are its own highest filled and lowest empty levels of the same cell with nothing added. They can be tail states, and they and the film's own traps can lie on the miscoordinated atoms that a fast quench leaves. U is the level at which a charge gains an electron less that at which it loses one. It is given only at sites where every carrier is on or beside the defect, and the spin on the Y changes in both steps with no bond between anions made or broken, so its mean needn't be the difference of the mean levels. A carrier counts as spread if under about half of it lies in a sphere of 15 atoms' volume. So small a cell can't hold a shallow, hydrogen-like state. A state with no unpaired electron is spin-restricted. Each method has its own state of each charge, which is the lowest that it found, except that one with a spread carrier has to be 0.7 eV lower to count, and one with a carrier trapped elsewhere 0.5 eV. Charges that weren't tried can be lower, as the film itself can trap further carriers. A bond is any contact within 0.45 Å of the covalent radii's sum that no third atom bridges at over 80°. Formation energies have the Fermi level at the method's own valence edge, and exchange atoms with hcp Y and tetragonal In. They leave out what the glass itself gained, where undoing the defect shows a gain. If the Y held all the change, its formal valence would be the charge plus 3. An atom's spin or share is that in its Voronoi cell.", "charges_tried": ["+1", "0", "−1"], "site": "6 of 6", "place_angstrom": [3.63, 9.6, 10.62], "bonds_of_the_In_that_was_there_in_r2scan": "O at 2.07, O at 2.07, O at 2.11, O at 2.13 Å", "the_host_cells_atoms_by_number_of_bonds_in_r2scan": {"In": {"4": 2, "5": 14, "6": 26}, "O": {"3": 18, "4": 45}}, "structure_before_relaxing_made_from_the_r2scan_host": {"lattice_angstrom": [[11.259, -0.035, -0.654], [-0.027, 11.028, 0.091], [-0.638, 0.089, 11.024]], "positions_angstrom": {"In1": [0.72, 10.88, 9.2], "In2": [7.15, 8.45, 10.65], "In3": [4.49, 6.58, 10.65], "In4": [0.12, 1.04, 3.7], "In5": [6.17, 4.48, 4.5], "In6": [6.63, -0.08, 4.91], "In7": [7.61, 6.42, 7.94], "In8": [10.41, 7.83, 2.29], "In9": [1.18, 4.99, 9.66], "In10": [8.27, 10.17, 2.39], "In11": [10.81, 8.02, 9.07], "In12": [7.71, 7.74, 4.87], "In13": [8.23, 2.53, 2.06], "In14": [1.79, 7.67, 4.61], "In15": [1.99, 6.27, 1.59], "In16": [2.97, 4.67, 5.1], "In17": [6.49, 0.82, 10.46], "In18": [0.87, 2.53, 6.79], "In19": [9.32, 2.75, 8.66], "In20": [5.06, 8.12, 2.64], "In21": [4.71, 7.29, 5.83], "In22": [-0.7, 5.95, 6.53], "In23": [1.87, 10.05, 2.02], "In24": [1.62, 2.41, 0.79], "In25": [3.01, 10.61, 6.04], "In26": [4.08, 4.63, 8.11], "In27": [4.63, 3.55, 1.15], "In28": [5.5, 9.62, 8.06], "In29": [9.04, 2.07, 5.19], "In30": [2.17, 7.76, 7.84], "In31": [10.31, 10.77, -0.1], "In32": [6.56, 4.09, 10.12], "In33": [7.63, 5.96, 1.83], "In34": [10.71, 9.65, 5.24], "In35": [3.25, 1.99, 3.69], "In36": [8.71, 10.1, 7.73], "In37": [10.16, 5.12, -0.29], "In38": [6.27, 1.98, 7.12], "In39": [0.11, 4.35, 3.65], "In40": [3.28, 1.84, 8.97], "In41": [5.28, 0.47, 1.94], "O42": [10.8, 5.76, 1.65], "O43": [1.98, 3.65, 8.28], "O44": [2.46, 2.71, 5.44], "O45": [6.4, 7.57, 1.16], "O46": [0.03, 9.66, 11.04], "O47": [4.36, 3.42, 9.99], "O48": [8.71, 8.06, 8.79], "O49": [2.01, 0.73, 7.52], "O50": [0.33, 6.61, 8.25], "O51": [1.97, 5.71, 3.6], "O52": [1.72, 1.25, 10.27], "O53": [8.78, 3.69, 0.42], "O54": [10.75, 9.52, 7.48], "O55": [9.86, 0.67, 8.89], "O56": [3.73, 7.26, 1.06], "O57": [8.85, 0.79, 0.81], "O58": [7.88, 0.71, 6.55], "O59": [6.47, 7.98, 6.83], "O60": [3.58, 1.78, 1.6], "O61": [7.17, 2.28, 9.05], "O62": [5.83, 5.66, 8.89], "O63": [2.01, 9.12, 9.42], "O64": [6.0, 6.63, 4.13], "O65": [10.35, 10.03, 3.13], "O66": [0.6, 0.63, 1.64], "O67": [1.29, 2.82, 2.88], "O68": [7.2, 10.22, 9.25], "O69": [0.07, 6.41, 10.91], "O70": [4.99, 0.82, 3.92], "O71": [8.54, 7.45, 2.99], "O72": [7.96, 0.91, 3.56], "O73": [4.39, 3.87, 3.46], "O74": [1.46, 9.16, 6.14], "O75": [-1.11, 3.02, 7.43], "O76": [10.92, 0.86, 5.14], "O77": [4.58, 0.19, 9.49], "O78": [11.7, 4.45, 5.03], "O79": [3.84, 8.84, 7.1], "O80": [8.66, 9.43, 5.66], "O81": [3.89, 9.91, 1.58], "O82": [-0.4, 3.61, 10.58], "O83": [6.63, 9.36, 3.66], "O84": [3.76, 8.4, 4.26], "O85": [5.19, 0.07, 6.49], "O86": [10.0, 2.68, 3.29], "O87": [10.95, 7.44, 4.43], "O88": [6.58, 10.27, 0.96], "O89": [7.65, 4.31, 3.07], "O90": [8.5, 6.41, -0.04], "O91": [9.36, 9.09, 0.81], "O92": [2.63, 6.5, 6.2], "O93": [7.21, 3.11, 5.65], "O94": [1.22, 8.18, 2.58], "O95": [2.67, 4.4, 0.62], "O96": [8.54, 6.17, 6.06], "O97": [4.43, 2.69, 7.41], "O98": [2.13, 0.1, 3.97], "O99": [5.13, 8.39, 9.74], "O100": [6.36, 2.08, 1.05], "O101": [3.0, 6.17, 9.16], "O102": [8.54, 4.75, 8.85], "O103": [4.83, 5.14, 6.11], "O104": [6.05, 4.98, 0.72], "Y105": [3.63, 9.6, 10.62]}}, "gap_in_hse06_ev": 1.91, "gap_in_r2scan_ev": 0.88, "levels": [{"charges": "+1/0", "above_valence_edge_in_hse06_ev": 0.74, "below_conduction_edge_in_hse06_ev": 1.17, "above_valence_edge_in_r2scan_ev": 0.07, "notes_on_hse06": ["Here a carrier lies mainly on the film's atoms beyond the defect's first neighbours at charge +1, in a trap that the film has anyway or that the defect made."]}, {"charges": "0/−1", "above_valence_edge_in_hse06_ev": null, "below_conduction_edge_in_hse06_ev": null, "notes_on_hse06": ["Here there is no value, as a carrier is spread over the cell at charge −1."]}], "states_in_hse06": [{"charge": "+1", "unpaired_electrons": 1, "carriers": "some trapped elsewhere in the film", "lowest_of_the_charges_tried_at_fermi_levels": "below 0.74 eV", "formation_energy_in_r2scan_ev": -4.98, "correction_included_in_hse06_ev": 0.13, "bonds_of_the_added_Y": "O at 2.15, O at 2.17, O at 2.22, O at 2.23, O at 2.56, O at 2.74 Å", "atoms_with_most_spin": [{"atom": "O47", "spin": 0.59, "from_the_added_atom_angstrom": 4.9, "bonds": "In at 2.19, In at 2.23, In at 2.29 Å"}, {"atom": "O97", "spin": 0.4, "from_the_added_atom_angstrom": 5.2, "bonds": "In at 2.02, In at 2.10, In at 2.12 Å"}], "other_minima": [{"uncorrected_energy_over_this_in_hse06_ev": 0.42, "unpaired_electrons": 1}], "unpaired_electrons_tried_in_either_method": [1], "starts": {"HSE06": 3, "r²SCAN": 14}, "largest_force_ev_per_angstrom": 0.043, "relaxed_positions_of_atoms_that_moved_over_0.15_angstrom": {"In23": [1.9, 10.09, 2.24], "In27": [4.66, 3.62, 1.39], "O44": [2.56, 2.76, 5.55], "O47": [4.54, 3.34, 9.76], "O52": [1.78, 1.14, 10.35], "O71": [8.56, 7.3, 3.02], "O81": [3.87, 9.96, 1.76], "O89": [7.46, 4.27, 2.98], "O97": [4.52, 2.71, 7.59], "O104": [5.99, 4.92, 0.58]}}, {"charge": "0", "unpaired_electrons": 0, "lowest_of_the_charges_tried_at_fermi_levels": "above 0.74 eV", "formation_energy_in_r2scan_ev": -4.91, "bonds_of_the_added_Y": "O at 2.14, O at 2.18, O at 2.22, O at 2.23, O at 2.56, O at 2.71 Å", "unpaired_electrons_tried_in_either_method": [0], "starts": {"HSE06": 1, "r²SCAN": 8}, "largest_force_ev_per_angstrom": 0.023, "relaxed_positions_of_atoms_that_moved_over_0.15_angstrom": {"In23": [1.98, 10.08, 2.34], "O81": [3.92, 9.96, 1.78]}}, {"charge": "−1", "unpaired_electrons": 1, "carriers": "some spread over the cell", "bonds_of_the_added_Y": "O at 2.14, O at 2.18, O at 2.22, O at 2.23, O at 2.55, O at 2.70 Å", "atoms_with_most_spin": [{"atom": "In25", "spin": 0.03, "from_the_added_atom_angstrom": 4.7, "bonds": "O at 2.11, O at 2.16, O at 2.20, O at 2.22, O at 2.28 Å"}], "unpaired_electrons_tried_in_either_method": [1], "starts": {"HSE06": 2, "r²SCAN": 9}, "largest_force_ev_per_angstrom": 0.013, "relaxed_positions_of_atoms_that_moved_over_0.15_angstrom": {"In23": [1.96, 10.08, 2.3], "O81": [3.92, 9.95, 1.78]}}]}